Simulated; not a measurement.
{"formula": "VFe3", "space_group": "Fm-3m", "property": "plasma frequency and Fermi velocity", "method": {"name": "r²SCAN", "program": "Our DFT code and BoltzTraP2 26.3.1", "known_error": "In our tests on 28 metals, its plasma frequencies missed the measured ones by 13% in the median and were mostly too high, most of all in the magnets Fe and FeSn, at 1.7 and 2.6 times the measured."}, "notes": ["BoltzTraP2 interpolated the bands from 145 irreducible k-points. The sums over the Fermi surface are at 300 K, without spin–orbit coupling. The plasma frequency is Drude's, unscreened. All electrons are taken to have one mean free path λ, which isn't calculated. Correlations that make electrons heavier are left out.", "These are the figures of the magnetic order that is given, and can change much with that order.", "The remaining notes are on the crystal's structure and ground state.", "r²SCAN puts the magnetic metals Cr, Fe and Co too low in energy beside many of their compounds, so one that has been made can seem unstable, most of all where that element is among its competing phases.", "r²SCAN can give a metal moments that are too large, or that the real one lacks, and can choose the wrong order."], "caution": "The crystal's structure or ground state is in some doubt; see the notes after the results.", "structure": {"cell": {"a": 5.783}, "sites": [["V", "4a", 0, 0, 0], ["Fe", "4b", 0.5, 0.5, 0.5], ["Fe", "8c", 0.25, 0.25, 0.25]], "relaxed_in": "r²SCAN", "starting_structure": "a calculated one from the Open Quantum Materials Database"}, "values": {"plasma_frequency_eV": 5.39, "rms_fermi_velocity_1e5_m_per_s": 5.22, "resistivity_times_mean_free_path_1e-16_ohm_m2": 9.24, "spin_polarisation_of_current_percent": 27}, "ground_state": {"method": "r²SCAN", "program": "our DFT code", "energy_above_hull_meV_per_atom": 12, "magnetic_order": "ferrimagnetic"}, "repeats": [{"of": "a sum over the Fermi surface", "report": ["Fermi surface at 300 K, on the structure that our DFT code relaxed, by BoltzTraP2 on VASP's bands in r²SCAN without spin–orbit coupling.", "The plasma frequency is 5.38 eV in all directions. The root-mean-square velocity is 5.19 × 10⁵ m/s.", "With one mean free path for all electrons, the resistivity times that path is 9.24 × 10⁻¹⁶ Ω m² in all directions.", "The mean plasma frequency is 4.28 eV for the majority spin and 3.25 eV for the minority spin, which add in squares. In this sum the two have 0.32 and 0.18 states per eV and atom, with root-mean-square velocities of 5.19 and 5.18 × 10⁵ m/s. With one relaxation time, the current's spin polarisation is 27%, in favour of the majority spin.", "Each run chooses its own uniform k-mesh, which here has 4,096 points, so part of any difference from another run may be the mesh's."], "run_times": {"this_calculation": ["BoltzTraP2, band interpolation and Boltzmann transport, 2 runs (4 atoms, 11 bands): 11 s (72 irreducible k-points) and 11 s (145 irreducible k-points) on 4 vCPUs (AMD EPYC)."]}}], "notes_on_the_results": {"notes": ["The mean plasma frequency is 4.30 eV for the majority spin and 3.26 eV for the minority spin, which add in squares. In these sums the two spins have 0.31 and 0.18 states per eV and atom, with root-mean-square velocities of 5.23 and 5.19 × 10⁵ m/s. With one relaxation time, the current's spin polarisation is 27%, in favour of the majority spin.", "The remaining notes are on the crystal's structure and ground state.", "The crystal lies 12 meV per atom above another structure of this formula, one from our own calculations in space group Immm."]}, "run_times": {"this_property": ["Our DFT code, r²SCAN single point with band energies, 3 runs (4 atoms, 16×16×16 k-mesh, spin-polarised): from 12 s (bands at 145 k-points) to 20 s (bands at 320 k-points) on 4 vCPUs (AMD EPYC), summing to 46 s.", "BoltzTraP2, band interpolation and Boltzmann transport, 2 runs (4 atoms, 11 bands): 16 s (72 irreducible k-points) and 20 s (145 irreducible k-points) on 4 vCPUs (Intel Xeon).", "Together these used 5.5 vCPU-minutes."]}}